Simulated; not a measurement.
{"formula": "Zn2VN3", "space_group": "Cmc2_1", "property": "point defect", "of": {"defect": "Si on V's site"}, "method": {"name": "r²SCAN supercell at one k-point, searched from several starting structures in PBEsol, relaxed in VASP, given its energies by single points in our DFT code, corrected for its size, and set against HSE06's band edges", "program": "VASP 6.6.1 for the supercells' structures, with our DFT code for their energies, our DFT code for the band edges and the permittivity, and pydefect 0.10.1 for the correction", "known_error": "Twenty-four acceptors' levels were 0.26 eV from measured ones on average, and mostly too deep, and localised holes were up to 0.8 eV too deep; formation energies were 0.5 eV off for Schottky and Frenkel pairs, nearly all in halides, and a like calculation of neutral oxygen vacancies was 0.8 eV off. All those tests but the oxygen vacancies' had VASP's energies for the supercells, and not our DFT code's. The cells weren't relaxed again in our DFT code, which would usually change the energies only slightly."}, "notes": ["Charges from +1 to −1 were calculated, in a supercell of 72 atoms whose images lie 9.5 Å apart. There, at one mean-value k-point, away from Γ, VASP relaxed nine defect structures with PBEsol, and then, with r²SCAN, the best at each charge that the defect held. A relaxation stops, often at its first step in the second functional, once it is predicted to gain under 4 meV more in the first or 8 meV in the second, and that gain is counted. One that runs out of steps may have up to 50 meV left. The size correction (after Kumagai and Oba) uses a static permittivity of 14.6 to 17.3 by axis.", "Only the nearest neighbours are listed, so longer bonds may be left out.", "The remaining notes are on the crystal's structure and ground state.", "The gap in r²SCAN is typically 20 to 30% too narrow, by our tests."], "caution": "Some of these results are doubtful; see the notes after them.", "values": {"host_band_gap_eV": 2.35, "stable_charges": null, "transition_levels": [{"charges": "0/-1", "above_valence_band_eV": null, "below_conduction_band_eV": null}], "formation_energy_with_fermi_level_at_valence_band_top_eV": {"+1": null, "0": 2.02, "-1": 2.35}, "formation_energy_with_fermi_level_in_mid_gap_eV": 1.17, "growth_for_these_energies": {"chemical_potentials_from_elements_at_0_K_eV": {"Si": -3.01, "V": -2.28}, "in_equilibrium_with": ["elemental Zn", "solid VN from the Materials Project", "solid ZnSiN₂ from the Materials Project"]}, "unpaired_electrons": {"0": 1, "-1": 0}}, "structure": {"cell": {"a": 9.475, "b": 5.555, "c": 5.225}, "sites": [["Zn", "8b", 0.1665, 0.1642, 0], ["V", "4a", 0, 0.337, 0.4885], ["N", "4a", 0, 0.3548, 0.8453], ["N", "8b", 0.1524, 0.1803, 0.3869]], "relaxed_in": "r²SCAN", "starting_structure": "a calculated one from the Materials Project"}, "ground_state": {"method": "r²SCAN", "program": "our DFT code", "energy_above_hull_meV_per_atom": 0, "magnetic_order": "none"}, "notes_on_the_results": {"notes": ["Aligned by the mean electrostatic potential, HSE06's valence-band top lies 0.55 eV below r²SCAN's, and its conduction-band bottom 0.35 eV above r²SCAN's, whose gap is 1.44 eV with the supercell's settings. Unless it is said below, a deep level stays put while those edges move, so its depth changes by that edge's shift.", "The formation energies and levels are from single points in our DFT code with r²SCAN, at the same k-point, on the structures that VASP relaxed: the perfect cell's and the defect's at charges of +1, 0 and −1, and also as the trapped hole distorts it. The elements' energies are our DFT code's too, as the chemical potentials are. The structures, the spins, the orbitals that decide which states count and the relaxation that follows a capture are VASP's. So are r²SCAN's own gap and band edges above.", "At the level (0/−1) the hole is localised on and around one N (one with 1 Si and 3 Zn neighbours), though it is at the point of spreading. Its energy is taken from the orbital that it empties, in the distorted cell with that orbital filled, since r²SCAN would spread it out, and moves with the valence-band top from r²SCAN to HSE06. In our tests holes that spread this far over their neighbours came out 0.2 to 0.3 eV too deep in a cell of the usual size. So this acceptor may really be shallow. It isn't known whether the defect can turn positive, since no starting structure put a second hole into the first one's distortion.", "At a charge of −1, it has 4 N at 1.71 to 1.79 Å, where V had 4 N at 1.77 to 1.87 Å. At a charge of 0 the defect has the localised hole. 15% of its orbital is on one N, with 14% on another N nearby. The first N's bond to Si, of 1.71 Å, lengthens by 0.01 Å, and its 3 bonds to Zn, of 1.98 Å, lengthen by between 0.01 and 0.04 Å.", "At a charge of +1 it or the atoms near it can rearrange, but the best such structure that was found didn't come out stable: it has 4 N at 1.71 Å, where V had 4 N at 1.77 to 1.87 Å.", "By these energies the crystal can't form from N₂ at 1000 K and 1 bar (−1.03 eV for N), so the growth that needs the least of that gas is taken, whether or not it is the best.", "The following capture's numbers are only for information, and aren't settled, since the carrier is loosely trapped, and in GaN such a one's emission came out 0.8 eV too low. At a charge of 0 the defect can capture an electron from the conduction-band bottom, which frees 2.02 eV. The atoms then move, by 0.6 amu^½ Å in mass-weighted distance, and give 0.19 eV to phonons, so the emission peaks at 1.84 eV. Of that relaxation, 0.12 eV is the correction for the cell's size, mostly for the ions' polarisation beyond it. The motion and its forces are only those within the cell. They relax too little within the cell for the phonons' energy to be told from noise, but by a classical estimate the band is 0.23 eV wide at half its height at 300 K. As it came, that energy is 70 meV, for a Huang–Rhys factor of 2.7, which is only for information. The two states' parabolas cross 4.5 eV up, which is the classical barrier to capture without light. Any error in HSE06's gap passes into these energies.", "With two or more holes, this defect may have a lower structure than the search found, since the atoms around it can then bond or move in more ways than were tried. So the values that this is likeliest to change aren't given, and the others are for the structures that were found."]}, "run_times": {"this_property": ["Our DFT code, r²SCAN single point (12 atoms, 72 k-points): 14 s on 4 vCPUs (Intel Xeon).", "Our DFT code, HSE06 single point with band energies (12 atoms, 5×5×5 k-mesh, bands at 5 k-points): 86 s on 16 vCPUs (AMD EPYC).", "Our DFT code, r²SCAN single point with band energies (12 atoms, 126 k-points, bands at 4 k-points): 11 s on 4 vCPUs (Intel Xeon 6975P-C).", "Our DFT code, r²SCAN DFPT Γ-point phonons, permittivity and Born charges with their ground state (12 atoms, 5×5×5 k-mesh, further k-points of its own for the field's response): 2.1 min on 4 vCPUs (Intel Xeon 6975P-C).", "pydefect, finite-size charge corrections, 13 runs: 2 to 3 s each on 4 vCPUs, summing to 28 s.", "Our DFT code, r²SCAN single point, 5 runs (72 atoms, 1 k-point): from 16 s to 72 s (spin-polarised) on 4 vCPUs (Intel Xeon), summing to 3.4 min.", "Our DFT code, r²SCAN single point with band energies (12 atoms, 126 k-points, bands at 16 k-points): 14 s on 4 vCPUs (Intel Xeon).", "Its runs, timed or not, include those on the perfect crystal, and any on an element, but not those behind its hull of competing phases."]}}